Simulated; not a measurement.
{"formula": "Ca2PtIn3", "space_group": "P6_3/mmc", "property": "relaxed structure and formation energy", "method": {"name": "r²SCAN", "program": "dft", "known_error": "On alloys and other crystals with few anions or none in our tests, it missed measured formation enthalpies by 0.05 eV per atom and volumes by 1.5% on average. Its competing phases and elements may have used any of our builds. Put on one zero, their energies agreed within 0.13 meV per atom in nine of ten, but about one magnetic run in fifty ended in another state."}, "notes": ["A learned potential took the relaxation's first steps, and DFT finished it. No distortion of lower symmetry was looked for, except any that an order of spins or orbitals brings, so the crystal may be unstable against one.", "The values with spin–orbit coupling rest on a further run, with no atom moved. All the others leave it out.", "The hull is built from a list of measured and predicted phases of these elements, in the same method. Most of those were relaxed by a learned potential and then loosely by DFT, which in a few left the potential's cell as it was.", "In our tests the cohesive energies of 22 transition metals missed by 0.4 eV per atom on average, and a compound carries its elements' errors in proportion.", "The states at the Fermi level are averaged over about 0.1 eV.", "The formation energy is relative to fcc Ca, fcc Pt and tetragonal In.", "Our list of phases has no other structure of this formula, so none was compared."], "structure": {"cell": {"a": 5.964, "c": 9.144}, "sites": [["Ca", "4f", "1/3", "2/3", 0.0559], ["Pt", "2a", 0, 0, 0], ["In", "6h", 0.8344, 0.6688, 0.25]], "relaxed_in": "r²SCAN", "before_relaxation": {"source": "a calculated one from the Alexandria database", "space_group": "P6_3/mmc", "cell": {"a": 6.008, "c": 9.219}, "sites": [["Ca", "4f", "1/3", "2/3", 0.0556], ["Pt", "2a", 0, 0, 0], ["In", "6h", 0.8344, 0.6688, 0.25]]}}, "values": {"formation_energy_eV_per_atom": -0.69, "energy_above_hull_meV_per_atom": 79, "cohesive_energy_eV_per_atom": 3.53, "band_gap_eV": 0.0, "states_at_fermi_level_per_eV_per_atom": 0.31, "unenhanced_sommerfeld_coefficient_mJ_per_K2_per_mol_of_atoms": 0.72, "density_g_per_cm3": 7.31, "volume_Å3_per_atom": 23.47, "magnetic_order": "none", "formation_energy_with_spin_orbit_eV_per_atom": -0.684, "band_gap_with_spin_orbit_eV": 0.0, "states_at_fermi_level_with_spin_orbit_per_eV_per_atom": 0.31, "dimensions_of_bonding": 3, "is_polar": false, "nearest_neighbours_Å": {"Pt–In": 2.85, "Ca–In": 3.29}, "neighbours": {"Ca": "9 In (3 at 3.29 and 6 at 3.47 Å), 3 Pt at 3.48 Å and 4 Ca (1 at 3.55 and 3 at 3.59 Å)", "Pt": "6 In at 2.85 Å and 6 Ca at 3.48 Å [icosahedron]", "In": "2 Pt at 2.85 Å, 4 In (2 at 2.96 and 2 at 3.00 Å) and 6 Ca (2 at 3.29 and 4 at 3.47 Å) [icosahedron]"}, "lowest_mixture_of_other_formulas": [{"formula": "CaIn2", "space_group": "P6_3/mmc", "share_of_atoms": 0.5, "formation_energy_eV_per_atom": -0.594, "structure_is_from": "the Materials Project"}, {"formula": "CaPtIn", "space_group": "Pnma", "share_of_atoms": 0.5, "formation_energy_eV_per_atom": -0.944, "structure_is_from": "the Materials Project"}], "energy_above_that_mixture_meV_per_atom": 79}, "notes_on_the_results": {"notes": ["No moments survive from a start with parallel spins."]}, "run_times": {"relaxation_and_ground_state": ["The learned potential PET-MAD, first guess at the structure, which DFT may not use (12 atoms): 12 s on 4 vCPUs (Intel Xeon).", "r²SCAN single point, 4 runs (12 atoms): from 15 s (48 k-points, spin-polarised) to 24 s (144 k-points, light settings) on 4 vCPUs (AMD EPYC), summing to 80 s.", "r²SCAN relaxation (12 atoms, 196 k-points, 5 steps): 11 s on 16 vCPUs (AMD EPYC).", "r²SCAN single point with band energies (12 atoms, 245 k-points, bands at 88 k-points): 16 s on 16 vCPUs (AMD EPYC).", "r²SCAN single point with density of states (12 atoms, 100 k-points, 800-point k-mesh for the density of states): 21 s on 4 vCPUs (AMD EPYC).", "r²SCAN+SOC single point with density of states (12 atoms, 100 k-points, 800-point k-mesh for the density of states): 24 s on 16 vCPUs (Intel Xeon).", "Together these used 21 vCPU-minutes."]}}